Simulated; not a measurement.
{"material": "amorphous SiO₂/largely crystalline HfO₂ with an oxide layer of 75% Y and 25% Ti", "family": "dipole layers between amorphous silica and largely crystalline hafnia", "design": {"dopant": "Ti", "codopant": "Y", "share": 75}, "added_cations_1e14_per_cm2": {"Ti": 1.81, "Y": 5.44}, "method": "Learned potentials made this structure. NEP89 quenched the two films, and PET-MAD relaxed them, and then, with every mass set to 25 u, melted the middle of the stack at 5000 K, held it at 3200 K for 4.5 ps, cooled it to 1400 K in 9 ps and then to 100 K, and relaxed it. r²SCAN at 500 eV (PAW, Γ point, dipole correction) then relaxed it for up to 12 steps, towards 0.12 eV/Å. Atoms tagged 0 stayed where the potentials put them, and those tagged 2 moved as one body. The undoped stacks' and crystalline oxides' values were calculated beforehand in the DFT code, with the same PAW files. A threshold shift is the vacuum step of a blank, which is the same stack with a layer of HfO₂, less this stack's.", "check_against_measurements": "This method missed its check: for six elements, differences between mean shifts were 0.32 V off, where 0.25 was allowed and predicting no change gives 0.44. That supports a large change's direction, and not its size. The other quantities are unchecked. Measured with Ti alone, in other stacks: about +0.25 V for 1 nm of its oxide (Maeng et al., Applied Physics Letters 96, 082905, 2010). Measured with Y alone, in other stacks: −0.14 V for 0.1 nm of its oxide, and −0.22 V for 0.7 nm (Zheng et al., IEEE Transactions on Electron Devices, 2022).", "limits": "There is no silicon channel, gate metal or fixed charge, and the layer was put at the interface by hand. The potentials have no explicit long-range electrostatics. PET-MAD's energies favour large dipoles more than r²SCAN's do, so it probably exaggerates differences between layers. The slab's free faces can set its gap. The melt's height is fixed by an assumed volume for each oxide, which the added thickness mostly repeats.", "note": "This is one small glass. Its step scatters from glass to glass by 0.6 to 1.2 V, depending on the layer, so only the mean of many is a prediction. A state's shares are as the DFT code divides it among the atoms, and another division would give other shares.", "zero_of_the_shifts": "The blank only adds HfO₂ to HfO₂, which should shift nothing, yet its vacuum step lies 0.26 ± 0.05 V from that of the stack with no layer, for an unknown cause. So the zero of these shifts is unsure by about that much, and those from the blank were mostly more negative than the measured ones. This layer's mean shift is negative from the blank and positive from the stack with no layer, so the calculation doesn't show which way it moves a threshold.", "threshold_shift_of_all_cells_V": {"mean": -0.217, "standard_error": 0.07, "cells": 128, "mean_from_the_stack_with_no_layer": 0.047}, "r2SCAN": {"vacuum_step_hafnia_less_silica_eV": -1.641, "slab_gap_eV": 3.313, "highest_filled_state_shares": {"Si": 0.01, "O": 0.93, "Hf": 0.05, "Y": 0.01, "Ti": 0.0}, "lowest_empty_state_shares": {"Si": 0.01, "O": 0.22, "Hf": 0.02, "Y": 0.02, "Ti": 0.73}, "threshold_shift_V": -0.276, "largest_force_left_eV_per_angstrom": 0.083, "dopants": {"Ti": {"effective_coordination_number": 4.13, "oxygen_bond_angstrom": 1.868, "share_of_its_oxygens_on_Si": 0.44, "share_of_its_oxygens_on_Hf": 0.33}, "Y": {"effective_coordination_number": 5.45, "oxygen_bond_angstrom": 2.283, "share_of_its_oxygens_on_Si": 0.56, "share_of_its_oxygens_on_Hf": 0.48}}, "Si_O_Si_bridges": 41, "oxygens_on_one_Si": 15, "O_O_bonds": 0}, "structure_from_the_learned_potentials": {"cell_angstrom": [10.5, 10.5, 29.0], "elements": "Si Si O O Si O Si O O O O O Si O O O Si O O O O Si O O Si O O O O O Si O O O O O O Si O O Si O O O Si O O O O O O Si O Si O O O Si O Si Si O Si Si Si Si Si O Si O Si O O O O Hf O Hf O O Hf O O Hf Hf Hf O Hf Hf O Hf O O O O O O O O Hf Hf O O O Hf Hf O Hf O O O O O Hf O O Hf Hf O O O Hf O O O O O Hf O O O Hf Hf O O O O Hf Hf Hf O O O O O Y Ti Ti O Y O O O O O Y O O O O Y O O Y Y", "tags": "111011001010100101001111001110011000111011100111001000000111101000000110222122221111121121111222212122212212221121122211112111211122212211212121111111111111111111111", "positions_angstrom": [[8.878, 8.66, 11.334], [8.99, 5.856, 12.605], [9.197, 7.75, 9.964], [8.092, 8.083, 7.689], [0.24, 3.048, 8.99], [7.199, 8.582, 11.393], [3.524, 4.917, 7.714], [3.116, 3.634, 6.77], [0.182, 8.894, 11.544], [4.098, 6.416, 5.223], [3.95, 5.273, 13.882], [0.769, 2.7, 5.794], [0.941, 10.019, 10.652], [2.774, 8.664, 6.193], [2.64, 6.227, 7.356], [7.773, 1.383, 9.484], [5.498, 5.743, 5.855], [0.734, 4.458, 9.526], [1.29, 6.825, 5.267], [4.812, 10.078, 5.787], [2.217, 9.219, 10.101], [4.777, 3.396, 9.961], [9.084, 7.538, 12.63], [3.935, 0.468, 10.945], [6.309, 0.128, 5.981], [5.06, 5.32, 7.361], [4.81, 8.698, 10.162], [3.461, 0.827, 13.878], [3.651, 4.446, 9.281], [6.863, 2.955, 7.424], [2.055, 2.389, 6.75], [5.133, 2.061, 9.11], [1.463, 0.768, 11.61], [10.346, 6.828, 7.608], [1.585, 2.335, 8.308], [8.13, 5.674, 8.702], [0.203, 0.086, 16.204], [9.165, 0.901, 10.146], [2.255, 3.311, 13.096], [6.619, 6.899, 5.799], [10.136, 9.246, 15.48], [10.41, 0.011, 9.473], [6.098, 6.555, 10.145], [3.594, 10.123, 8.222], [2.75, 7.057, 5.962], [8.094, 5.308, 11.38], [6.259, 4.055, 10.063], [8.777, 10.383, 11.351], [6.418, 1.572, 5.222], [9.166, 7.465, 5.367], [0.707, 9.236, 14.257], [3.431, 10.082, 6.615], [10.021, 4.987, 5.856], [7.791, 7.989, 6.082], [2.642, 0.963, 6.252], [6.151, 4.342, 5.248], [6.517, 0.387, 7.566], [3.82, 6.74, 13.142], [10.002, 2.316, 10.268], [3.704, 9.806, 9.815], [2.698, 4.277, 14.345], [9.66, 3.036, 7.777], [7.193, 5.387, 10.037], [9.029, 7.041, 8.528], [10.364, 6.546, 5.997], [6.956, 3.012, 5.791], [6.589, 1.735, 8.451], [8.534, 3.008, 5.394], [9.867, 3.431, 6.202], [0.069, 5.489, 12.358], [5.834, 7.843, 11.07], [7.341, 9.453, 5.528], [5.989, 7.419, 23.772], [8.381, 9.168, 21.765], [3.181, 0.418, 23.72], [5.314, 3.934, 18.051], [5.66, 2.169, 21.961], [9.798, 0.415, 22.25], [5.988, 0.419, 23.772], [3.132, 9.17, 21.763], [0.388, 7.475, 18.217], [4.678, 9.135, 18.426], [1.832, 3.918, 19.946], [2.8, 2.248, 19.576], [1.126, 4.063, 16.723], [7.133, 9.168, 23.35], [4.29, 7.282, 20.084], [8.329, 2.063, 19.707], [4.547, 7.419, 22.246], [4.166, 5.674, 17.985], [2.982, 9.128, 19.57], [1.483, 2.279, 17.84], [9.218, 6.256, 17.888], [5.66, 5.668, 21.96], [3.131, 2.17, 21.763], [0.739, 0.415, 23.776], [3.131, 5.672, 21.763], [4.275, 2.012, 17.896], [8.429, 3.919, 23.724], [8.335, 5.826, 19.616], [1.884, 5.666, 23.35], [5.988, 3.92, 23.774], [0.409, 9.167, 21.962], [3.041, 3.338, 15.649], [7.134, 5.668, 23.351], [1.884, 2.166, 23.35], [1.785, 7.443, 19.74], [7.133, 2.167, 23.351], [0.739, 3.916, 23.778], [3.18, 3.918, 23.719], [6.45, 7.684, 16.518], [6.771, 2.443, 18.47], [8.381, 2.17, 21.766], [5.533, 7.23, 18.341], [1.822, 0.388, 19.644], [3.181, 7.419, 23.722], [9.797, 7.416, 22.251], [4.548, 3.919, 22.246], [4.262, 0.5, 20.138], [6.686, 5.339, 18.53], [9.066, 3.95, 20.015], [2.81, 5.621, 19.622], [0.409, 5.666, 21.964], [10.451, 7.742, 16.133], [4.378, 3.827, 19.955], [9.605, 7.431, 20.118], [0.408, 2.167, 21.966], [5.571, 0.515, 18.64], [6.015, 3.554, 16.195], [9.252, 1.707, 17.965], [0.741, 7.416, 23.775], [1.886, 9.165, 23.35], [9.797, 3.916, 22.251], [9.756, 9.21, 18.285], [8.43, 7.419, 23.725], [8.43, 0.417, 23.723], [8.504, 9.07, 15.292], [8.295, 9.264, 19.657], [4.548, 0.42, 22.248], [0.365, 0.498, 18.191], [5.659, 9.169, 21.96], [7.025, 0.388, 20.048], [8.381, 5.67, 21.766], [7.175, 9.967, 17.748], [6.974, 0.962, 15.412], [8.41, 6.695, 15.873], [3.042, 1.478, 12.2], [6.745, 9.695, 16.031], [7.08, 7.634, 19.562], [1.902, 4.587, 11.248], [9.628, 0.465, 20.128], [3.088, 7.825, 14.132], [1.487, 5.15, 14.968], [2.686, 6.494, 11.978], [4.861, 10.171, 16.044], [2.693, 9.538, 15.391], [5.166, 7.35, 12.502], [8.43, 5.529, 14.076], [3.918, 3.069, 11.292], [9.766, 3.922, 16.284], [0.942, 7.445, 13.03], [1.946, 9.065, 17.689], [1.412, 5.637, 17.932], [8.061, 2.631, 16.383], [4.762, 1.835, 15.481]]}, "structure_after_r2SCAN": {"cell_angstrom": [10.5, 10.5, 29.0], "elements": "Si Si O O Si O Si O O O O O Si O O O Si O O O O Si O O Si O O O O O Si O O O O O O Si O O Si O O O Si O O O O O O Si O Si O O O Si O Si Si O Si Si Si Si Si O Si O Si O O O O Hf O Hf O O Hf O O Hf Hf Hf O Hf Hf O Hf O O O O O O O O Hf Hf O O O Hf Hf O Hf O O O O O Hf O O Hf Hf O O O Hf O O O O O Hf O O O Hf Hf O O O O Hf Hf Hf O O O O O Y Ti Ti O Y O O O O O Y O O O O Y O O Y Y", "tags": "111011001010100101001111001110011000111011100111001000000111101000000110222122221111121121111222212122212212221121122211112111211122212211212121111111111111111111111", "positions_angstrom": [[8.933, 8.696, 11.331], [9.04, 5.889, 12.548], [9.192, 7.709, 9.986], [8.092, 8.083, 7.689], [0.243, 3.055, 8.977], [7.26, 8.685, 11.297], [3.524, 4.917, 7.714], [3.116, 3.634, 6.77], [0.169, 8.835, 11.526], [4.098, 6.416, 5.223], [4.054, 5.458, 13.577], [0.769, 2.7, 5.794], [0.912, 9.996, 10.643], [2.774, 8.664, 6.193], [2.64, 6.227, 7.356], [7.755, 1.377, 9.508], [5.498, 5.743, 5.855], [0.714, 4.497, 9.443], [1.29, 6.825, 5.267], [4.812, 10.078, 5.787], [2.21, 9.215, 10.103], [4.814, 3.434, 9.934], [8.985, 7.584, 12.752], [3.906, 0.53, 10.87], [6.309, 0.128, 5.981], [5.06, 5.32, 7.361], [4.852, 8.78, 10.089], [3.51, 1.19, 13.649], [3.654, 4.475, 9.284], [6.863, 2.955, 7.424], [2.055, 2.389, 6.75], [5.13, 2.096, 9.081], [1.411, 0.824, 11.483], [10.346, 6.828, 7.608], [1.585, 2.335, 8.308], [8.13, 5.674, 8.702], [0.427, 0.658, 15.617], [9.174, 0.912, 10.142], [2.165, 3.623, 12.847], [6.619, 6.899, 5.799], [10.373, 9.849, 14.871], [10.368, -0.028, 9.45], [6.12, 6.614, 10.108], [3.594, 10.123, 8.222], [2.75, 7.057, 5.962], [8.071, 5.346, 11.386], [6.28, 4.096, 10.041], [8.852, 10.439, 11.404], [6.418, 1.572, 5.222], [9.166, 7.465, 5.367], [1.063, 9.708, 13.765], [3.431, 10.082, 6.615], [10.021, 4.987, 5.856], [7.791, 7.989, 6.082], [2.642, 0.963, 6.252], [6.151, 4.342, 5.248], [6.517, 0.387, 7.566], [3.894, 7.001, 13.034], [9.996, 2.33, 10.244], [3.678, 9.828, 9.8], [2.705, 4.603, 14.031], [9.66, 3.036, 7.777], [7.197, 5.428, 10.023], [9.029, 7.041, 8.528], [10.364, 6.546, 5.997], [6.956, 3.012, 5.791], [6.589, 1.735, 8.451], [8.534, 3.008, 5.394], [9.867, 3.431, 6.202], [0.102, 5.693, 12.195], [5.899, 7.949, 10.974], [7.341, 9.453, 5.528], [6.12, 8.007, 23.136], [8.512, 9.756, 21.129], [3.312, 1.006, 23.083], [5.463, 4.522, 17.484], [5.791, 2.756, 21.325], [9.929, 1.002, 21.614], [6.119, 1.007, 23.136], [3.262, 9.757, 21.126], [0.52, 8.078, 17.658], [4.789, 9.693, 17.788], [2.008, 4.513, 18.797], [2.993, 2.722, 18.925], [1.416, 4.576, 16.572], [7.263, 9.756, 22.713], [4.452, 7.875, 19.461], [8.478, 2.653, 19.032], [4.678, 8.006, 21.609], [4.347, 6.293, 17.361], [3.121, 9.712, 18.991], [1.694, 2.619, 17.281], [9.315, 6.912, 17.237], [5.791, 6.256, 21.324], [3.262, 2.757, 21.127], [0.87, 1.003, 23.139], [3.262, 6.259, 21.127], [4.434, 2.592, 17.34], [8.56, 4.507, 23.088], [8.49, 6.407, 18.971], [2.015, 6.253, 22.714], [6.119, 4.507, 23.138], [0.54, 9.755, 21.326], [3.115, 3.759, 15.35], [7.264, 6.255, 22.714], [2.015, 2.754, 22.714], [1.912, 8.067, 19.228], [7.264, 2.755, 22.714], [0.87, 4.504, 23.142], [3.31, 4.506, 23.082], [6.608, 8.327, 15.898], [6.896, 3.056, 17.888], [8.512, 2.757, 21.13], [5.709, 7.836, 17.696], [1.948, 0.917, 19.122], [3.312, 8.007, 23.085], [9.927, 8.004, 21.614], [4.678, 4.507, 21.61], [4.426, 1.069, 19.493], [6.841, 5.921, 17.927], [9.246, 4.538, 19.387], [3.002, 6.298, 18.966], [0.54, 6.254, 21.327], [10.596, 8.276, 15.468], [4.492, 4.447, 19.386], [9.755, 8.004, 19.491], [0.539, 2.754, 21.329], [5.735, 1.075, 17.97], [6.134, 4.186, 15.628], [9.347, 2.231, 17.297], [0.871, 8.004, 23.139], [2.016, 9.753, 22.713], [9.927, 4.504, 21.615], [9.854, 9.77, 17.626], [8.561, 8.006, 23.089], [8.561, 1.005, 23.087], [8.737, 9.739, 14.668], [8.423, 9.857, 19.022], [4.679, 1.008, 21.611], [0.467, 1.043, 17.614], [5.79, 9.757, 21.323], [7.166, 0.968, 19.408], [8.512, 6.258, 21.129], [7.391, 10.547, 17.153], [7.221, 1.669, 14.841], [8.474, 7.376, 15.238], [2.975, 1.642, 11.987], [7.026, 10.423, 15.422], [7.229, 8.22, 18.942], [1.904, 4.94, 11.076], [9.767, 1.039, 19.498], [3.273, 8.058, 14.111], [1.599, 5.627, 14.613], [2.688, 6.836, 11.933], [5.169, 10.906, 15.64], [2.916, 10.008, 15.046], [5.27, 7.547, 12.428], [8.549, 5.433, 14.034], [4.039, 3.128, 11.301], [10.098, 4.457, 16.18], [1.035, 7.525, 13.288], [2.048, 9.635, 17.153], [1.67, 6.459, 17.306], [8.292, 3.482, 15.635], [4.96, 2.462, 14.912]]}, "run_times": ["melt and quench of 2 cells with the learned potential PET-MAD, 64 runs (165 atoms): 2,120 to 9,281 s each on 4 vCPUs (AMD EPYC, Intel Xeon).", "r²SCAN relaxation, 128 runs (165 atoms): 113 to 1,138 s each on 16 vCPUs (AMD EPYC, Intel Xeon).", "HSE06 single point, 4 runs (165 atoms): 720 to 931 s each on 16 vCPUs (Intel Xeon)."]}